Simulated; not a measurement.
{"formula": "Mg3Pt3In", "space_group": "R-3m", "property": "optical response and colour of a metal", "method": {"name": "r²SCAN", "program": "dft", "known_error": "In our tests on 21 metals, its reflectance near 633 nm missed the measured one by 4 percentage points in the median, but by 19 to 28 in copper, TiN and AuAl₂, and in an earlier test by 38 in VN."}, "notes": ["The spectrum is that of independent particles, without local fields or spin–orbit coupling. The free electrons' damping isn't calculated, but taken as 0.1 eV. The transitions between bands are smeared by 0.1 eV, and their lifetimes, which would smooth peaks and dips, are left out.", "A reflectance is a flat surface's at normal incidence, and the colour is that of its mirror reflection in daylight. They and ε are means over polarisations. The film is free-standing and has that mean ε, and the sunlight is AM1.5G. The sphere is far smaller than the wavelength, and a value for a range is a mean over photon energy.", "The lowest plasmon is taken as the first energy at which ε₁ rises through zero with an ε₂ under 2, or under 5 if that zero is sharp. The strongest peak of energy loss can lie far higher. Over 8 eV ε₁ often grazes zero, so the plasmon can be many eV wide, and another zero could have counted. Its energy hasn't been tested against measurement."], "values": {"unscreened_plasma_energy_of_free_electrons_eV": 5.42, "polarisation_of_plasmon_and_onset": "none, as they are those of the mean ε", "lowest_plasmon_eV": 12.5, "interband_onset_eV": null, "reflectance_percent": {"450 nm": 52, "550 nm": 62, "633 nm": 64, "650 nm": 65}, "permittivity_at_633_nm": {"ε1": -9.3, "ε2": 14}, "interband_ε2": {"0.5 eV": 99, "0.75 eV": 58, "1 eV": 32, "1.25 eV": 21, "1.5 eV": 18, "2 eV": 13, "3 eV": 8.3, "5 eV": 4.6}, "plasmonic_quality_−ε1/ε2_at_633_nm": 0.66, "colour_CIELAB": {"L*": 83, "a*": -1, "b*": 9, "C*": 9}, "sunlight_absorbed_by_an_opaque_piece_percent": 31, "daylight_through_a_10_nm_film_percent": 33, "width_of_hyperbolic_range_eV": 0.0, "absorption_of_a_small_sphere_in_water_um2_per_um3": {"400 to 700 nm": 25, "700 to 1350 nm": 4.4}, "mean_interband_ε2_from_800_to_2500_nm": 41}, "structure": {"cell": {"a": 8.952, "c": 5.471}, "sites": [["Mg", "9d", 0.5, 0, 0.5], ["Pt", "9e", 0.5, 0, 0], ["In", "3b", 0, 0, 0.5]], "relaxed_in": "r²SCAN", "starting_structure": "a calculated one from the Alexandria database"}, "ground_state": {"method": "r²SCAN", "program": "dft", "energy_above_hull_meV_per_atom": 87, "magnetic_order": "none"}, "notes_on_the_results": {"notes": ["The mean ε₁ first rises through zero at 7.34 eV, but with an ε₂ of 2.7 that is too damped to count as a plasmon. With such a loss a zero counts only if its width is under a fifth of its energy, and this one's width is 4.00 eV. The lowest zero that is sharp, or has little loss, is the plasmon at 12.50 eV.", "The mean ε₂ of the transitions between bands is already over 1 at 0.3 eV, the lowest energy that is looked at, so no onset is given. A clear window, in which it stays under 1 just above the plasmon, is looked for only where the plasmon lies under 5 eV.", "The absorption of a small sphere of it in water has no strong, clear peak between 0.5 and 5 eV, but rises to 86 μm² per μm³ by 5 eV. The sphere's plasmon needs ε₁ near −3.5 and a small ε₂.", "From 7.13 eV to 7.51 eV, ε₁ is negative for one polarisation and positive for another, and that is the widest of several such stretches. But to count as hyperbolic it has to be larger in size than ε₂ in both, and no such range is 0.05 eV wide. Within that stretch it comes nearest at 7.27 eV, where ε is −0.26 + 2.7i across c and 0.24 + 2.6i along c."]}, "run_times": {"this_property": ["r²SCAN single point with independent-particle optics (7 atoms, 8×8×8 k-mesh, 104 bands, k·p interpolation between the k-points): 42 s on 4 vCPUs (AMD EPYC)."]}}